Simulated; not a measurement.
{"formula": "CoPtCl6", "space_group": "C2/c", "property": "band gap", "method": {"name": "HSE06, without phonons or spin–orbit coupling, but for the values that name the coupling", "program": "dft", "known_error": "In our tests on 44 magnetic insulators of 3d metals, HSE06 missed the measured gap, mostly an edge of absorption, by 0.7 eV on average, and was usually too wide."}, "notes": ["HSE06's band edges were sought on its k-mesh, at points where the ground state's bands lie at or near their edges, and where its own levels pointed to a narrower gap. So a place that symmetry doesn't fix is usually taken from those bands, and is only rough.", "Excitations within a partly filled d shell can absorb light far below this gap.", "That is with the moments along c, and is only an estimate, since a magnet's band edges may be other states in the two methods.", "Coordinates of k are in the reciprocal axes of the conventional cell.", "The remaining notes are on the crystal's structure and ground state.", "The crystal's structure is within 0.1 Å of space group P-31c.", "r²SCAN+U+rVV10 can choose the wrong magnetic order, or give one to a crystal that really has none.", "With a U, an order of the d orbitals can distort a crystal far more than it really does."], "values": {"band_gap_eV": 3.14, "gap_type": "indirect", "valence_top_at": "zone-boundary point k = (0, 1, 0)", "conduction_bottom_at": "near k = (0.22, 0.61, −0.33)", "least_direct_gap_eV": 3.17, "least_direct_gap_at": "near k = (0.42, 0, 0.37)", "band_gap_with_spin_orbit_eV": 3.14, "sizes_of_the_largest_moments_within_atomic_spheres_μB": {"Co": 2.68}}, "structure": {"cell": {"a": 6.042, "b": 10.537, "c": 11.353, "beta": 90.42}, "sites": [["Co", "4e", 0, 0.0004, 0.25], ["Pt", "4e", 0, 0.3333, 0.25], ["Cl", "8f", 0.1473, 0.1738, 0.3691], ["Cl", "8f", 0.1654, 0.4881, 0.3686], ["Cl", "8f", 0.1856, 0.1617, 0.8679]], "relaxed_in": "r²SCAN+U+rVV10 (U = 2.3 eV on Co)", "starting_structure": "a guess, made by putting other elements into another crystal's structure, and relaxing or resizing it with learned potentials"}, "ground_state": {"method": "r²SCAN+U+rVV10", "program": "dft", "energy_above_hull_meV_per_atom": 0, "band_gap_eV": 2.14, "band_gap_with_spin_orbit_eV": 2.14, "magnetic_order": "antiferromagnetic"}, "notes_on_the_results": {"notes": ["Spin–orbit coupling doesn't change the gap in r²SCAN+U+rVV10 on this structure, and so is taken not to change HSE06's.", "The remaining notes are on the crystal's structure and ground state.", "The crystal's relaxation began in space group P-31c with 16 atoms in the primitive cell, and didn't keep that symmetry."]}, "run_times": {"this_property": ["HSE06 single point with band energies (16 atoms, 24 k-points, bands at 9 k-points, spin-polarised): 85 s on 16 vCPUs (AMD EPYC)."]}}